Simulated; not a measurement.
{"formula": "Ni2B", "space_group": "C2/m", "property": "Bader charges", "method": {"name": "r²SCAN, with Bader's analysis of the density", "program": "our DFT code", "known_error": "In our tests on over 100 crystals, our DFT code's and VASP's mean charges of an element differed by 0.01 e in the median, and by about 0.3 e at most, in perchlorates, where our DFT code's match a calculation with all the electrons."}, "notes": ["Sites are numbered by element in the order of the structure's list, and are given only where an element's atoms differ by 0.05 e or more.", "A Bader charge is not an oxidation state: in a salt it's usually smaller, and in an alloy it also counts how the atoms share the space.", "Our own script averages the atoms' charges, and gives any maximum of the density on a bond between two like atoms of a non-metal or metalloid to those atoms.", "Electrons between the atoms, as in an electride, count as an atom's unless the density has a maximum there."], "values": {"mean_charges_e": {"Ni": 0.1, "B": -0.21}, "charges_of_unlike_sites_e": {"Ni1": 0.19, "Ni2": 0.01}, "mean_basin_volumes_Å3": {"Ni": 9.7, "B": 6.8}}, "structure": {"cell": {"a": 7.669, "b": 2.95, "c": 5.579, "beta": 123.84}, "sites": [["Ni", "4i", 0.0826, 0, 0.3631], ["Ni", "4i", 0.3212, 0, 0.9093], ["B", "4i", 0.3678, 0, 0.3298]], "relaxed_in": "r²SCAN", "starting_structure": "a calculated one from the Alexandria database"}, "ground_state": {"method": "r²SCAN", "program": "our DFT code", "energy_above_hull_meV_per_atom": 15, "magnetic_order": "none"}, "notes_on_the_results": {"notes": ["The remaining notes are on the crystal's structure and ground state.", "The crystal lies 15 meV per atom above another structure of this formula, a measured one (COD 1511265) in space group I4/mcm."]}, "run_times": {"this_property": ["Our DFT code, r²SCAN single point with Bader charges (6 atoms, 1,728 k-points): 49 s on 4 vCPUs (AMD EPYC)."]}}